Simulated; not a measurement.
{"formula": "Ba2MgC6O6N6", "space_group": "R-3", "property": "point defect", "of": {"defect": "K on Ba's site"}, "method": {"name": "HSE06 supercell at one k-point, with the atoms held where r²SCAN left them after a search in PBEsol, and corrected for its size", "program": "VASP 6.6.1, with our DFT code for the band gap and the permittivities, and pydefect 0.10.1 for the correction", "known_error": "Only two deep acceptors' levels were checked, which were 0.06 and 0.13 eV deeper than measured; it binds localised holes less deeply than our study in r²SCAN, by up to 2 eV in the widest gaps."}, "notes": ["Charges from +1 to −1 were calculated, in a supercell of 84 atoms whose images lie 9.9 Å apart. There, at one mean-value k-point, away from Γ, VASP relaxed eight defect structures with PBEsol, and then, with r²SCAN, the best at each charge that the defect held. A relaxation stops, often at its first step in the second functional, once it is predicted to gain under 4 meV more in the first or 8 meV in the second, and that gain is counted. One that runs out of steps may have up to 50 meV left. The size correction (after Kumagai and Oba) uses a static permittivity of 6.9 to 8.7 by axis.", "Only the nearest neighbours are listed, so longer bonds may be left out.", "The remaining notes are on the crystal's structure and ground state.", "The gap in r²SCAN is typically 20 to 30% too narrow, by our tests."], "caution": "Some of these results are doubtful; see the notes after them.", "structure": {"cell": {"a": 6.986, "c": 16.975}, "sites": [["Ba", "6c", 0, 0, 0.216], ["Mg", "3a", 0, 0, 0], ["C", "18f", 0.0583, 0.2121, 0.5896], ["O", "18f", 0.0265, 0.7772, 0.0778], ["N", "18f", 0.0595, 0.219, 0.4101]], "relaxed_in": "r²SCAN", "starting_structure": "a measured one from the Crystallography Open Database"}, "values": {"host_band_gap_eV": 5.69, "stable_charges": [0, -1], "further_charges_may_be_stable": true, "transition_levels": [{"charges": "0/-1", "above_valence_band_eV": null, "below_conduction_band_eV": null}]}, "ground_state": {"method": "r²SCAN", "program": "our DFT code", "energy_above_hull_meV_per_atom": 2, "magnetic_order": "none"}, "notes_on_the_results": {"notes": ["VASP then ran HSE06 on two of the defect's structures and on the perfect cell, with the atoms held. Those are the states that were stable in r²SCAN or might become so, and the hybrid hasn't tested any other charge. The valence-band top is the perfect cell's highest level, moved by r²SCAN's step from its k-point to the true top, and the gap of 5.7 eV is HSE06's by our DFT code.", "As the Fermi level rises through the gap, the defect's charge goes from 0 to −1. (0/−1) isn't settled: at a charge of 0, the study in r²SCAN, with self-interaction taken out, traps its hole, and the hybrid binds it less than that study does, and by under 0.6 eV if at all, on a structure from that study. It isn't known whether the defect can turn positive.", "Counting from the valence-band top, the study from r²SCAN's energies, in the same gap, has (0/−1) at 1.25 eV. That study's energy at a charge of 0 isn't plain r²SCAN's, whose self-interaction tends to spread a carrier. The trapped hole's energy is taken from its orbital, as calculated in the same structure without that carrier.", "At a charge of −1, it has 3 N at 2.82 Å, 6 O at 2.94 to 2.97 Å and 3 C at 3.32 Å, where Ba had 3 N at 2.82 Å, 6 O at 2.87 to 2.93 Å and 3 C at 3.32 Å.", "With self-interaction taken out, the study in r²SCAN traps a hole 1.25 eV from the valence-band top, at a charge of 0. Methods can differ by half an eV or more on such a carrier, even on one structure.", "These further numbers aren't settled. A state at a charge of 0 isn't counted, since a carrier is bound less than in r²SCAN with its self-interaction taken out. If it is counted, then by HSE06's own states, at 0 and −1, (0/−1) lies 0.50 eV above the valence-band top.", "No starting structure put a second hole into the first one's distortion, so a state with two may lie lower than any here, which would deepen its level or add one.", "HSE06 often makes so wide a gap too narrow, by a few tenths of an eV or, in the widest, by over 2 eV, so levels may lie further from one edge or both than is given, and one just inside the true gap may be missed."]}, "run_times": {"this_property": ["Our DFT code, r²SCAN single point (21 atoms, 50 k-points): 9 s on 4 vCPUs (AMD EPYC).", "Our DFT code, HSE06 single point with band energies (21 atoms, 3×3×3 k-mesh, bands at 2 k-points): 35 s on 16 vCPUs (AMD EPYC).", "Our DFT code, r²SCAN single point with band energies (21 atoms, 98 k-points, bands at 4 k-points): 12 s on 4 vCPUs (AMD EPYC).", "Our DFT code, r²SCAN DFPT Γ-point phonons, permittivity and Born charges with their ground state (21 atoms, 50 k-points, further k-points of its own for the field's response): 28 s on 16 vCPUs (AMD EPYC).", "pydefect, finite-size charge corrections, 15 runs: 2 to 6 s each on 4 vCPUs (AMD EPYC), summing to 51 s.", "Its runs, timed or not, include those on the perfect crystal, and the semilocal search for the defect's structures."]}}